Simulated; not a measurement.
{"formula": "Pb(OH)I", "space_group": "Pnma", "property": "point defect", "of": {"defect": "F on O's site"}, "method": {"name": "HSE06 supercell at one k-point, with the atoms held where r²SCAN left them after a search in PBEsol, and corrected for its size", "program": "VASP 6.6.1, with our DFT code for the band gap and the permittivities, and pydefect 0.10.1 for the correction"}, "notes": ["Charges from +3 to −1 were calculated, in a supercell of 64 atoms whose images lie 11.6 Å apart. There, at one mean-value k-point, away from Γ, VASP relaxed 18 defect structures with PBEsol, and then, with r²SCAN, the best at each charge that the defect held. A relaxation stops, often at its first step in the second functional, once it is predicted to gain under 4 meV more in the first or 8 meV in the second, and that gain is counted. One that runs out of steps may have up to 50 meV left. The size correction (after Kumagai and Oba) uses a static permittivity of 16 to 40 by axis.", "Only the nearest neighbours are listed, so longer bonds may be left out.", "In such a compound of Pb, HSE06's gap may be too wide as well as too narrow, and the levels' depths err with it.", "The remaining notes are on the crystal's structure and ground state.", "The gap in r²SCAN is typically 20 to 30% too narrow, by our tests.", "With spin–orbit coupling a gap in r²SCAN is usually too narrow, so it needn't be nearer the real one than the gap without."], "values": {"host_band_gap_eV": 3.68, "stable_charges": [1, -1], "transition_levels": [{"charges": "+1/-1", "above_valence_band_eV": 2.42, "below_conduction_band_eV": 1.27}]}, "structure": {"cell": {"a": 7.913, "b": 4.233, "c": 10.558}, "sites": [["Pb", "4c", 0.1803, 0.25, 0.0794], ["O", "4c", 0.3858, 0.25, 0.4656], ["H", "4c", 0.3145, 0.25, 0.3911], ["I", "4c", 0.4483, 0.25, 0.819]], "relaxed_in": "r²SCAN", "starting_structure": "a calculated one from the Materials Project"}, "ground_state": {"method": "r²SCAN", "program": "our DFT code", "energy_above_hull_meV_per_atom": 0, "magnetic_order": "none"}, "notes_on_the_results": {"notes": ["VASP then ran HSE06 on five of the defect's structures and on the perfect cell, with the atoms held. Those are the states that were stable in r²SCAN or might become so, and the hybrid hasn't tested any other charge. The valence-band top is the perfect cell's highest level, moved by r²SCAN's step from its k-point to the true top, and the gap of 3.7 eV is HSE06's by our DFT code. These values leave out spin–orbit coupling, which narrows the ground state's gap by 0.61 eV.", "As the Fermi level rises through the gap, the defect's charge goes from +1 to −1. (+1/−1) lies 2.42 eV above the valence-band top and 1.27 eV below the conduction-band bottom. It takes more than one electron at once (negative U), and there the charge 0 lies 0.80 eV higher.", "Counting from the valence-band top, the study from r²SCAN's energies, in the same gap, has (+1/−1) at 2.34 eV.", "At a charge of +1, it has 1 H at 0.98 Å, where O had 1 H at 0.97 Å, and lies 0.4 Å off the site, and one H atom has moved 0.7 Å off its site. At a charge of −1, it has 3 Pb at 2.30 to 2.49 Å, 1 H at 2.31 Å and 1 O at 2.71 Å, where O had 1 H at 0.97 Å, 3 Pb at 2.38 to 2.49 Å and 1 O at 2.88 Å, and lies 0.7 Å off the site, and one H atom has moved 1.6 Å off its site."], "on_the_method": {"known_error": "Twenty donors' levels were 0.13 eV from measured ones on average, but the eight deeper than 0.1 eV were 0.3 off and the worst 1.2."}}, "run_times": {"this_property": ["Our DFT code, r²SCAN single point, 2 runs (16 atoms): 11 s (36 k-points) and 21 s (120 k-points) on 4 vCPUs (AMD EPYC).", "Our DFT code, HSE06 single point with band energies (16 atoms, 20 k-points, bands at 7 k-points): 1.8 min on 16 vCPUs (AMD EPYC).", "Our DFT code, r²SCAN single point with band energies (16 atoms, 72 k-points, bands at 4 k-points): 24 s on 4 vCPUs (Intel Xeon).", "Our DFT code, r²SCAN DFPT Γ-point phonons, permittivity and Born charges with their ground state (16 atoms, 36 k-points, further k-points of its own for the field's response): 91 s on 16 vCPUs (Intel Xeon).", "Our DFT code, r²SCAN DFPT Γ-point phonons with their ground state (16 atoms, 120 k-points): 77 s on 16 vCPUs (Intel Xeon).", "pydefect, finite-size charge corrections, 34 runs: 2 to 4 s each on 4 vCPUs, summing to 82 s.", "Its runs, timed or not, include those on the perfect crystal, and the semilocal search for the defect's structures."]}}